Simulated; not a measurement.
{"formula": "Ba2GeSe2S2", "space_group": "P2_1/m", "property": "phonon spectrum", "method": {"name": "harmonic phonons by finite displacements in r²SCAN+rVV10", "program": "The DFT code for the forces and phonopy 4.13 for the interpolation, with our own scripts for the force constants and sums", "known_error": "In our tests of r²SCAN on insulators without moments, the highest optical frequency at Γ, without any longitudinal shift, was typically 1.3% from the measured one (91 crystals) and the entropy at 298 K 1.2% (62), with nine in ten within about 6 and 4%, but one soft polar mode was 30% too low."}, "notes": ["The force constants are from frozen waves at 8 distinct wavevectors, on a superlattice that is at least 13 Å across.", "The LO–TO splitting is from Born charges and ε∞ found by perturbation theory with r²SCAN.", "The optical frequencies at Γ are without the shift of the longitudinal modes.", "The sums over the modes are given whether or not the crystal survives to each temperature, and leave out anharmonicity and thermal expansion.", "An instability between the calculated wavevectors could be missed, as could a weak one to a uniform strain.", "The Debye temperature is that of a Debye spectrum with the same mean frequency, and can lie far from the usual one, which rests on the sound waves.", "The dispersion's lines are in the reciprocal axes of the conventional cell, and run from Γ up to the wave that doubles the primitive cell. A point with * is interpolated, which is least sure for the lowest branches, and can make a real mode imaginary. At ζ = 0 the longitudinal modes have their shift for that direction.", "Wavevectors q are in the reciprocal axes of the conventional cell.", "The remaining notes are on the crystal's structure and ground state.", "The gap in r²SCAN+rVV10 is typically 20 to 30% too narrow, by our tests."], "structure": {"cell": {"a": 6.955, "b": 6.854, "c": 8.992, "beta": 108.91}, "sites": [["Ba", "2e", 0.211, 0.25, 0.0464], ["Ba", "2e", 0.2632, 0.25, 0.5682], ["Ge", "2e", 0.7918, 0.25, 0.208], ["Se", "2e", 0.592, 0.25, 0.3745], ["Se", "2e", 0.6297, 0.25, 0.9336], ["S", "4f", 0.0013, 0.0031, 0.734]], "relaxed_in": "r²SCAN+rVV10", "starting_structure": "a calculated one from the Open Quantum Materials Database"}, "values": {"has_imaginary_modes": false, "highest_frequency_cm-1": 411, "optical_frequencies_at_gamma_cm-1": [49, 57, 62, 64, 66, 68, 69, 73, 75, 76, 84, 85, 86, 96, 99, 101, 106, 111, 117, 119, 121, 124, 127, 167, 170, 179, 188, 205, 217, 224, 230, 253, 254, 285, 286, 389, 390, 396, 401], "highest_longitudinal_frequency_at_gamma_cm-1": 409, "frequencies_at_zone_boundary_cm-1": {"q = (1/2, 0, 1/2)": [24, 36, 38, 47, 59, 59, 62, 64, 70, 73, 74, 76, 79, 82, 82, 85, 96, 99, 107, 110, 110, 120, 120, 120, 125, 132, 167, 170, 181, 186, 214, 215, 221, 224, 254, 261, 284, 299, 389, 390, 401, 402], "q = (1/2, 0, 0)": [34, 49, 50, 51, 59, 62, 64, 64, 66, 68, 68, 74, 79, 82, 83, 84, 94, 97, 99, 101, 118, 120, 120, 125, 128, 134, 168, 169, 179, 189, 206, 217, 223, 224, 258, 271, 284, 288, 389, 390, 399, 407], "q = (0, 0, 1/2)": [35, 40, 42, 43, 57, 62, 65, 69, 70, 71, 71, 75, 77, 78, 80, 85, 93, 97, 106, 106, 112, 117, 120, 122, 127, 128, 169, 170, 181, 187, 216, 219, 225, 227, 254, 256, 289, 307, 389, 390, 398, 400], "q = (0, 1/2, 0)": [41, 41, 49, 49, 57, 57, 65, 65, 69, 69, 80, 80, 84, 84, 89, 89, 99, 99, 101, 101, 109, 109, 123, 123, 142, 142, 185, 185, 191, 191, 209, 209, 220, 220, 245, 245, 285, 285, 389, 389, 411, 411], "q = (0, 1/2, 1/2)": [46, 46, 51, 51, 59, 59, 61, 61, 72, 72, 76, 76, 82, 82, 90, 90, 98, 98, 102, 102, 112, 112, 124, 124, 140, 140, 183, 183, 194, 194, 209, 209, 218, 218, 246, 246, 289, 289, 388, 388, 408, 408], "q = (1/2, 1/2, 0)": [47, 47, 53, 53, 60, 60, 64, 64, 68, 68, 79, 79, 82, 82, 86, 86, 93, 93, 107, 107, 114, 114, 127, 127, 142, 142, 183, 183, 190, 190, 209, 209, 215, 215, 252, 252, 285, 285, 391, 391, 407, 407], "q = (1/2, 1/2, 1/2)": [47, 47, 58, 58, 60, 60, 62, 62, 66, 66, 76, 76, 81, 81, 86, 86, 98, 98, 107, 107, 111, 111, 126, 126, 141, 141, 183, 183, 192, 192, 208, 208, 216, 216, 248, 248, 288, 288, 390, 390, 407, 407]}, "dispersion_cm-1": {"(ζ, 0, 0)": {"ζ = 0": [0, 0, 0, 49, 57, 62, 64, 68, 68, 69, 73, 75, 76, 84, 85, 86, 96, 99, 106, 111, 117, 118, 121, 124, 127, 131, 167, 170, 179, 188, 205, 217, 224, 231, 253, 273, 285, 286, 389, 390, 396, 409], "ζ = 1/4*": [21, 31, 38, 52, 56, 60, 62, 66, 68, 70, 71, 72, 80, 81, 85, 87, 95, 97, 104, 106, 118, 119, 121, 125, 128, 133, 168, 170, 179, 188, 205, 217, 223, 228, 256, 272, 285, 287, 389, 390, 398, 408], "ζ = 1/2": [34, 49, 50, 51, 59, 62, 64, 64, 66, 68, 68, 74, 79, 82, 83, 84, 94, 97, 99, 101, 118, 120, 120, 125, 128, 134, 168, 169, 179, 189, 206, 217, 223, 224, 258, 271, 284, 288, 389, 390, 399, 407]}, "(0, ζ, 0)": {"ζ = 0": [0, 0, 0, 49, 59, 62, 66, 68, 69, 73, 75, 76, 83, 84, 85, 86, 96, 99, 101, 106, 111, 117, 119, 124, 124, 127, 170, 175, 188, 191, 205, 217, 224, 230, 253, 254, 285, 286, 390, 396, 401, 407], "ζ = 1/4*": [20, 26, 40, 50, 60, 63, 64, 65, 65, 72, 79, 80, 81, 81, 87, 90, 97, 99, 101, 104, 110, 114, 123, 123, 133, 134, 176, 179, 190, 193, 204, 215, 221, 227, 249, 249, 285, 285, 388, 393, 406, 410], "ζ = 1/2": [41, 41, 49, 49, 57, 57, 65, 65, 69, 69, 80, 80, 84, 84, 89, 89, 99, 99, 101, 101, 109, 109, 123, 123, 142, 142, 185, 185, 191, 191, 209, 209, 220, 220, 245, 245, 285, 285, 389, 389, 411, 411]}, "(0, 0, ζ)": {"ζ = 0": [0, 0, 0, 49, 57, 62, 64, 68, 68, 69, 73, 75, 76, 85, 85, 86, 96, 99, 102, 111, 113, 117, 121, 124, 127, 130, 167, 170, 179, 188, 216, 217, 224, 231, 253, 256, 285, 310, 389, 390, 396, 402], "ζ = 1/4*": [20, 22, 34, 51, 54, 61, 62, 65, 70, 71, 74, 75, 77, 82, 84, 86, 93, 99, 103, 111, 113, 117, 121, 125, 126, 128, 168, 170, 180, 188, 216, 218, 224, 230, 254, 256, 287, 309, 389, 390, 397, 401], "ζ = 1/2": [35, 40, 42, 43, 57, 62, 65, 69, 70, 71, 71, 75, 77, 78, 80, 85, 93, 97, 106, 106, 112, 117, 120, 122, 127, 128, 169, 170, 181, 187, 216, 219, 225, 227, 254, 256, 289, 307, 389, 390, 398, 400]}}, "density_of_states": {"bin_width_cm-1": 25, "percent_of_modes": [1, 6, 19, 17, 13, 6, 2, 7, 9, 2, 3, 4, 0, 0, 0, 5, 4]}, "mean_frequency_cm-1": 154, "mean_frequency_by_element_cm-1": {"Ba": 82, "Ge": 212, "Se": 118, "S": 233}, "debye_temperature_of_the_mean_frequency_K": 295, "widest_gap_cm-1": 74, "branch_groups": [{"branches": 26, "range_cm-1": [0, 143], "kinetic_energy_percent": {"Ba": 45, "Se": 37, "Ge": 11}}, {"branches": 4, "range_cm-1": [167, 194], "kinetic_energy_percent": {"S": 89}}, {"branches": 4, "range_cm-1": [204, 232], "kinetic_energy_percent": {"S": 71, "Se": 25}}, {"branches": 2, "range_cm-1": [245, 273], "kinetic_energy_percent": {"S": 35, "Se": 33, "Ge": 31}}, {"branches": 2, "range_cm-1": [284, 313], "kinetic_energy_percent": {"Ge": 62, "Se": 33}}, {"branches": 4, "range_cm-1": [387, 411], "kinetic_energy_percent": {"S": 72, "Ge": 28}}], "zero_point_energy_meV_per_atom": 28.6, "vibrational_free_energy_meV_per_atom": {"50 K": 27, "100 K": 22, "200 K": -3, "298 K": -38, "600 K": -188, "1000 K": -446}, "vibrational_entropy_J_per_K_mol_atoms": {"50 K": 6.4, "100 K": 15.9, "200 K": 29.6, "298 K": 38.7, "600 K": 55.6, "1000 K": 68.2}, "isochoric_heat_capacity_J_per_K_mol_atoms": {"50 K": 10.3, "100 K": 17.1, "200 K": 21.9, "298 K": 23.4, "600 K": 24.5, "1000 K": 24.8}, "isochoric_specific_heat_at_298_K_J_per_g_K": 0.288, "mean_on_site_force_constant_N_per_m": {"Ba": 63, "Ge": 253, "Se": 88, "S": 122}, "rms_displacement_along_one_axis_at_298_K_Å": {"Ba": 0.117, "Ge": 0.104, "Se": 0.128, "S": 0.114}, "rms_displacement_along_one_axis_at_0_K_Å": {"Ba": 0.042, "Ge": 0.042, "Se": 0.05, "S": 0.055}, "rms_displacement_by_axis_at_298_K_Å": {"Ba": {"a": 0.122, "b": 0.121, "c": 0.105}, "Ge": {"a": 0.103, "b": 0.1, "c": 0.104}, "Se": {"a": 0.125, "b": 0.145, "c": 0.107}, "S": {"a": 0.121, "b": 0.099, "c": 0.122}}}, "ground_state": {"method": "r²SCAN+rVV10", "program": "dft", "energy_above_hull_meV_per_atom": 0, "magnetic_order": "none"}, "notes_on_the_results": {"notes": ["The zone's boundary is listed only where a wave doubles the cell. The softest mode there has 44% of its kinetic energy on Ba, 31% on Se, 14% on Ge and 10% on S."]}, "run_times": {"this_property": ["r²SCAN+rVV10 single point, 110 runs: from 12 s (14 atoms, 96 k-points) to 47 s (28 atoms, 48 k-points) on 16 vCPUs (AMD EPYC), summing to 60 min.", "r²SCAN DFPT permittivity and Born charges with their ground state (14 atoms, 36 k-points, further k-points of its own for the field's response): 58 s on 16 vCPUs (AMD EPYC).", "phonopy, phonon spectrum and thermal properties from given force constants (14 atoms): 4 s on 4 vCPUs (AMD EPYC).", "phonopy, phonon density of states from given force constants (14 atoms): 2 s on 4 vCPUs (AMD EPYC).", "phonopy, phonon dispersion from given force constants (14 atoms): 2 s on 4 vCPUs (AMD EPYC).", "Together these used 16 vCPU-hours."]}}